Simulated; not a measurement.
{"formula": "Zr2TiSnO8", "space_group": "P2", "property": "Raman spectrum", "method": {"name": "harmonic modes at Γ, from force constants, Born charges and Raman tensors by perturbation theory in r²SCAN, with Placzek's formula for a powder's areas at 532 nm and 300 K, off resonance", "program": "The DFT code, with our own scripts for the modes, their symmetries and their areas", "known_error": "In our tests on 40 insulators, half of 110 measured Raman lines were met within 1.4%, and nine in ten within 7%; the line of largest area was the one that is measured strongest in 8 of 10 crystals (whose spectra we took from memory), and no efficiency was set against a measured one."}, "notes": ["Strongest means of largest area. Widths aren't calculated, and a narrow line may stand taller.", "Only a few kinds of bond are examined in naming a mode's motion, so it may also stretch others.", "Stability away from Γ wasn't calculated.", "The values leave out spin–orbit coupling.", "The remaining notes are on the crystal's structure and ground state.", "In a wide-gap oxide of Ti, V, Nb, Ta, Mo or W, the gap in r²SCAN is typically 0 to 15% below the measured edge of absorption, by our tests."], "structure": {"cell": {"a": 4.824, "b": 5.693, "c": 5.15, "beta": 90.73}, "sites": [["Zr", "1a", 0, 0, 0], ["Zr", "1d", 0.5, 0.1359, 0.5], ["Ti", "1b", 0, 0.6456, 0.5], ["Sn", "1c", 0.5, 0.5064, 0], ["O", "2e", 0.2189, 0.9277, 0.6696], ["O", "2e", 0.2297, 0.7189, 0.1882], ["O", "2e", 0.2558, 0.4471, 0.6658], ["O", "2e", 0.2825, 0.2262, 0.1675]], "relaxed_in": "r²SCAN", "starting_structure": "a calculated one from the Materials Project"}, "values": {"lines_allowed_by_symmetry": 33, "strongest_line_cm-1": 401, "strongest_line_percent_of_area": 17, "strongest_line_efficiency_1e-9_per_cm_per_sr": 210, "total_efficiency_1e-9_per_cm_per_sr": 1200, "lines": [{"frequency_cm-1": 132, "symmetry": "A", "area_percent_of_strongest": 10, "kinetic_energy_and_motion": "Zr 69%"}, {"frequency_cm-1": 140, "symmetry": "B", "area_percent_of_strongest": 5, "kinetic_energy_and_motion": "Zr 48%, Sn 30%"}, {"frequency_cm-1": 151, "symmetry": "B", "area_percent_of_strongest": 3, "kinetic_energy_and_motion": "O 74%, Sn 16%"}, {"frequency_cm-1": 165, "symmetry": "B", "area_percent_of_strongest": 3, "kinetic_energy_and_motion": "Zr 42%, O 29%, Sn 24%"}, {"frequency_cm-1": 182, "symmetry": "B", "area_percent_of_strongest": 4, "kinetic_energy_and_motion": "O 53%, Zr 36%"}, {"frequency_cm-1": 204, "symmetry": "B", "area_percent_of_strongest": 4, "kinetic_energy_and_motion": "O 48%, Zr 34%, Sn 17%"}, {"frequency_cm-1": 232, "symmetry": "A", "area_percent_of_strongest": 5, "kinetic_energy_and_motion": "Sn 44%, O 22%, Zr 18%"}, {"frequency_cm-1": 238, "symmetry": "B", "area_percent_of_strongest": 14, "kinetic_energy_and_motion": "Zr 40%, Ti 27%, O 24%"}, {"frequency_cm-1": 239, "symmetry": "B", "area_percent_of_strongest": 30, "kinetic_energy_and_motion": "O 43%, Ti 35%"}, {"frequency_cm-1": 263, "symmetry": "A", "area_percent_of_strongest": 25, "kinetic_energy_and_motion": "Zr 47%, O 46%"}, {"frequency_cm-1": 282, "symmetry": "A", "area_percent_of_strongest": 41, "kinetic_energy_and_motion": "O 84%"}, {"frequency_cm-1": 288, "symmetry": "B", "area_percent_of_strongest": 25, "kinetic_energy_and_motion": "O 65%, Ti 21%"}, {"frequency_cm-1": 315, "symmetry": "A", "area_percent_of_strongest": 21, "kinetic_energy_and_motion": "O 70%, Ti 26%"}, {"frequency_cm-1": 317, "symmetry": "B", "area_percent_of_strongest": 14, "kinetic_energy_and_motion": "O 97%"}, {"frequency_cm-1": 335, "symmetry": "A", "area_percent_of_strongest": 16, "kinetic_energy_and_motion": "O 77%, Ti 20%"}, {"frequency_cm-1": 365, "symmetry": "B", "area_percent_of_strongest": 16, "kinetic_energy_and_motion": "Zr 33%, Ti 28%, O 25%"}, {"frequency_cm-1": 379, "symmetry": "A", "area_percent_of_strongest": 43, "kinetic_energy_and_motion": "O 96%"}, {"frequency_cm-1": 380, "symmetry": "B", "area_percent_of_strongest": 9, "kinetic_energy_and_motion": "O 58%, Zr 17%"}, {"frequency_cm-1": 401, "symmetry": "A", "area_percent_of_strongest": 100, "kinetic_energy_and_motion": "O 95%"}, {"frequency_cm-1": 425, "symmetry": "B", "area_percent_of_strongest": 11, "kinetic_energy_and_motion": "O 82%"}, {"frequency_cm-1": 433, "symmetry": "B", "area_percent_of_strongest": 8, "kinetic_energy_and_motion": "O 86%"}, {"frequency_cm-1": 440, "symmetry": "A", "area_percent_of_strongest": 20, "kinetic_energy_and_motion": "O 91%; stretches Ti–O"}, {"frequency_cm-1": 466, "symmetry": "B", "area_percent_of_strongest": 19, "kinetic_energy_and_motion": "O 92%"}, {"frequency_cm-1": 492, "symmetry": "A", "area_percent_of_strongest": 7, "kinetic_energy_and_motion": "O 91%"}, {"frequency_cm-1": 502, "symmetry": "B", "area_percent_of_strongest": 9, "kinetic_energy_and_motion": "O 85%"}, {"frequency_cm-1": 525, "symmetry": "B", "area_percent_of_strongest": 12, "kinetic_energy_and_motion": "O 93%"}, {"frequency_cm-1": 541, "symmetry": "A", "area_percent_of_strongest": 19, "kinetic_energy_and_motion": "O 95%"}, {"frequency_cm-1": 579, "symmetry": "A", "area_percent_of_strongest": 36, "kinetic_energy_and_motion": "O 96%"}, {"frequency_cm-1": 618, "symmetry": "B", "area_percent_of_strongest": 16, "kinetic_energy_and_motion": "O 89%; stretches Ti–O"}, {"frequency_cm-1": 637, "symmetry": "B", "area_percent_of_strongest": 26, "kinetic_energy_and_motion": "O 94%"}, {"frequency_cm-1": 638, "symmetry": "A", "area_percent_of_strongest": 14, "kinetic_energy_and_motion": "O 100%"}, {"frequency_cm-1": 683, "symmetry": "A", "area_percent_of_strongest": 5, "kinetic_energy_and_motion": "O 99%"}, {"frequency_cm-1": 774, "symmetry": "A", "area_percent_of_strongest": 3, "kinetic_energy_and_motion": "O 97%"}], "optical_modes_by_where_symmetry_allows_them": {"Raman and infrared": "15A + 18B"}, "mean_electronic_permittivity": 4.93}, "ground_state": {"method": "r²SCAN", "program": "dft", "energy_above_hull_meV_per_atom": 52, "magnetic_order": "none"}, "notes_on_the_results": {"notes": ["In the vibration at 401 cm⁻¹, with the largest move of an atom taken as 0.1 Å, the first-order changes of length include −0.07 to +0.10 Å for Ti–O (1.87 to 2.11 Å long, and changing most at 2.11), −0.04 to +0.07 Å for Zr–O (2.01 to 2.30 Å long, and changing most at 2.17) and −0.04 to +0.03 Å for Sn–O (2.03 to 2.10 Å long, and changing most at 2.10).", "For the three strongest lines, the sites with at least 15% of the kinetic energy are: O2 (35%), O1 (29%) and O3 (16%) in the A line at 401 cm⁻¹; O3 (54%) and O2 (28%) in the A line at 379 cm⁻¹; O3 (33%), O2 (19%) and O4 (18%) in the A line at 282 cm⁻¹. An element's sites are numbered in the structure's order.", "Polar modes are given at their transverse frequencies, with only the Raman area that is scattered within about 15 cm⁻¹ of those. Their longitudinal and oblique waves scatter at other frequencies, up to 788 cm⁻¹, and are left out of the lines, the total and the shares."]}, "run_times": {"this_property": ["r²SCAN DFPT Γ-point phonons, permittivity and Born charges with their ground state (12 atoms, 72 k-points, further k-points of its own for the field's response): 5 s on one H100 GPU.", "r²SCAN DFPT Raman tensors and χ⁽²⁾ with their ground state (12 atoms, 36 k-points, 4×4×4 k-mesh for the density and further k-points of its own for the field's response): 89 s on 16 vCPUs (Intel Xeon).", "Together these used 24 vCPU-minutes and 5 s of an H100."]}}